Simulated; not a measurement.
{"formula": "Cs2Cu3SnF12", "space_group": "P2_1/c", "property": "electric field gradients and quadrupole couplings", "method": {"name": "r²SCAN+U (U = 3 eV on Cu)", "program": "dft", "known_error": "In our tests on 74 crystals, none a known magnet or with a U, 83 quadrupole couplings lay typically 10% from the measured ones, but small ones can be far off, and in four salts with nearly degenerate d orbitals Fe's Mössbauer splittings were mostly 1.6 to 3 times too large."}, "notes": ["The gradients are for atoms at rest. Vzz is the tensor's principal value of largest size. A coupling is the size of eQVzz/h, for the isotope's tabulated quadrupole moment Q (Stone, IAEA, INDC(NDS)-0833, 2021). A site's number counts its element's sites in the structure's order.", "Spin–orbit coupling is left out, which can move the gradients at and beside Sn. In our tests it moved some heavy elements' by next to nothing, and Bi's in Bi₂Se₃ by over half.", "The gradients are those of the magnetic state, whose order, uneven filling of the orbitals or slight distortion can give a site a gradient or an asymmetry that the structure's symmetry forbids. Where it makes a site's atoms differ, the largest is given. An NQR line leaves out the hyperfine field of that order, which would split it.", "The remaining notes are on the crystal's structure and ground state.", "A non-collinear magnetic order, of which none was calculated, may be lower.", "In our tests on five chlorides and bromides, the gap in r²SCAN with a U was up to 1.5 eV too narrow. We have tested no fluoride, whose gap may be several eV too narrow.", "r²SCAN+U can choose the wrong magnetic order, or give one to a crystal that really has none."], "caution": "The crystal's structure or ground state is in some doubt; see the notes after the results.", "structure": {"cell": {"a": 7.915, "b": 7.095, "c": 12.308, "beta": 121.62}, "sites": [["Cs", "4e", 0.3239, 0.002, 0.6092], ["Cu", "2a", 0, 0, 0], ["Cu", "4e", 0.0105, 0.2299, 0.257], ["Sn", "2b", 0.5, 0, 0], ["F", "4e", 0.026, 0.7101, 0.6052], ["F", "4e", 0.0529, 0.524, 0.815], ["F", "4e", 0.0836, 0.1757, 0.1355], ["F", "4e", 0.3325, 0.5421, 0.5729], ["F", "4e", 0.3299, 0.6655, 0.3536], ["F", "4e", 0.3481, 0.2258, 0.9054]], "relaxed_in": "r²SCAN+U (U = 3 eV on Cu)", "starting_structure": "a calculated one from the Materials Project"}, "values": {"sites": {"Cs": {"Vzz_1e21_V_per_m2": -2.66, "asymmetry": 0.62, "isotope": "133Cs", "quadrupole_coupling_size_MHz": 0.221, "highest_NQR_line_MHz": 0.045}, "Cu1": {"Vzz_1e21_V_per_m2": -22.2, "asymmetry": 0.02, "Vzz_axis": "at 88° to its shortest bond (to F)", "isotope": "63Cu", "quadrupole_coupling_size_MHz": 118, "highest_NQR_line_MHz": 59.1}, "Cu2": {"Vzz_1e21_V_per_m2": -21.6, "asymmetry": 0.05, "Vzz_axis": "at 85° to its shortest bond (to F)", "isotope": "63Cu", "quadrupole_coupling_size_MHz": 115, "highest_NQR_line_MHz": 57.5}, "Sn": {"Vzz_1e21_V_per_m2": 2.14, "asymmetry": 0.27}, "F1": {"Vzz_1e21_V_per_m2": 12.0, "asymmetry": 0.33}, "F2": {"Vzz_1e21_V_per_m2": 12.0, "asymmetry": 0.41}, "F3": {"Vzz_1e21_V_per_m2": 11.1, "asymmetry": 0.59}, "F4": {"Vzz_1e21_V_per_m2": 10.7, "asymmetry": 0.16}, "F5": {"Vzz_1e21_V_per_m2": 10.6, "asymmetry": 0.2}, "F6": {"Vzz_1e21_V_per_m2": 10.6, "asymmetry": 0.17}}}, "ground_state": {"method": "r²SCAN+U", "program": "dft", "energy_above_hull_meV_per_atom": 0, "magnetic_order": "antiferromagnetic"}, "notes_on_the_results": {"notes": ["By Löwdin's projections, Cu1's d orbitals hold 9.15 electrons, and dxy + dx²−y² − (dxz + dyz)/2 − dz² is −0.78, with z along the axis of Vzz; Cu2's d orbitals hold 9.15 electrons, and dxy + dx²−y² − (dxz + dyz)/2 − dz² is −0.77, with z along the axis of Vzz. These counts move charge from anions to cations, so they compare only between sites with like neighbours, and to about 0.03 electron. A positive imbalance makes Vzz more positive, but uneven p orbitals, which aren't counted, often outweigh it.", "The remaining notes are on the crystal's structure and ground state.", "The electrons with a U may settle in several states, and this is the lowest that a search found in this cell."]}, "run_times": {"this_property": ["r²SCAN+U single point with electric field gradients (36 atoms, 72 k-points, spin-polarised): 99 s on 16 vCPUs (AMD EPYC).", "r²SCAN+U single point (36 atoms, 72 k-points, spin-polarised): 2.5 min on 16 vCPUs (AMD EPYC).", "Together these used 66 vCPU-minutes."]}}